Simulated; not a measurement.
{"formula": "Bi2WO6", "space_group": "Pca2_1", "property": "relaxed structure and ground state", "method": {"name": "r²SCAN", "program": "dft", "spin_orbit_shift_from": {"band gap": "r²SCAN+SOC", "formation energy": "r²SCAN+SOC"}, "in_general": "The crystal is relaxed with density functional theory in a plane-wave PAW code, using r²SCAN, a meta-GGA functional, with spin. DFT starts from a learned potential's guess (PET-MAD or PET-OMat) where that lies near the starting structure, and from the starting structure too where the guess goes far. A few collinear magnetic orders are tried wherever a moment survives, and the relaxation keeps the starting symmetry unless such an order lowers it. All this is at 0 K, for perfectly ordered crystals, without zero-point energy, spin–orbit coupling, a Hubbard U or long-range dispersion forces."}, "structure": {"cell": {"a": 5.48, "b": 16.569, "c": 5.5}, "sites": [["Bi", "4a", 0.0228, 0.0768, 0], ["Bi", "4a", 0.0242, 0.5768, 0.4917], ["W", "4a", -0.0042, 0.7503, 0.0297], ["O", "4a", 0.0701, 0.1422, 0.6092], ["O", "4a", 0.0755, 0.643, 0.0977], ["O", "4a", 0.2149, 0.7694, 0.7952], ["O", "4a", 0.2283, 0.2688, 0.8498], ["O", "4a", 0.2356, 1.0003, 0.2863], ["O", "4a", 0.2352, 0.5005, 0.7766]], "relaxed_in": "r²SCAN", "starting_structure": "a measured one from the Crystallography Open Database", "before_relaxation": {"space_group": "Pca2_1", "cell": {"a": 5.434, "b": 16.432, "c": 5.456}, "sites": [["Bi", "4a", 0.0141, 0.0747, 0], ["Bi", "4a", 0.0261, 0.5803, 0.488], ["W", "4a", 0.0016, 0.7512, 0.015], ["O", "4a", 0.045, 0.1388, 0.595], ["O", "4a", 0.071, 0.6435, 0.078], ["O", "4a", 0.205, 0.7651, 0.771], ["O", "4a", 0.212, 0.265, 0.848], ["O", "4a", 0.238, 0.999, 0.282], ["O", "4a", 0.241, 0.5032, 0.773]]}}, "values": {"volume_Å3_per_atom": 13.87, "density_g_per_cm3": 9.28, "formation_energy_eV_per_atom": -1.844, "cohesive_energy_eV_per_atom": 5.13, "band_gap_eV": 2.57, "least_direct_gap_eV": 2.57, "formation_energy_with_spin_orbit_eV_per_atom": -1.732, "band_gap_with_spin_orbit_eV": 2.54, "magnetic_order": "none"}, "measured": ["Measured at 296 K: a = 5.434 Å, b = 16.432 Å and c = 5.456 Å (Okudera et al., Acta Crystallographica B, 2018; COD 2108252). The relaxed volume is 2.5% larger. In the measured cell, the relaxed fractional coordinates put every atom within 0.15 Å of its measured place."], "notes_on_the_results": {"notes": ["Relaxed Bi₂WO₆: space group Pca2_1, 36 atoms in the primitive cell, 13.87 Å³ per atom, 9.28 g/cm³", "Neighbours: Bi1 has 6 O at 2.18 to 2.57 Å. Bi2 has 7 O (6 at 2.18 to 2.57 and 1 at 3.01 Å) [3 more O at 3.51 to 3.61 Å]. W has 6 O (4 at 1.79 to 1.87 and 2 at 2.17 to 2.18 Å) [WO₆ octahedron, uneven bonds, angles 80 to 100°]. O1 and O2 have 1 W at 1.87 Å and 2 Bi at 2.42 to 2.55 Å. O3 has 2 W at 1.79 and 2.18 Å (161° apart). O4 has 2 W at 1.80 and 2.17 Å (152° apart) and 1 Bi at 3.01 Å. O5 and O6 have 4 Bi at 2.18 to 2.57 Å. The shortest Bi–Bi distance is 3.70 Å, Bi–W 3.84 Å and W–W 3.85 Å.", "DFT ends in this structure both from the starting structure and from a learned potential's guess.", "Formation energy: −1.844 eV per atom, from rhombohedral Bi (space group R-3m), bcc W (space group Im-3m) and O₂ molecules.", "Magnetism: no moments survive from a start with parallel spins.", "Band gap (r²SCAN): 2.57 eV, direct, at Γ.", "Band gap in r²SCAN, with spin–orbit coupling: 2.54 eV, against 2.57 eV without it. With it the gap is direct, or nearly so.", "In r²SCAN the coupling raises the formation energy by 0.112 eV per atom, to −1.732."]}, "run_times": {"this_calculation": ["The learned potential PET-MAD, first guess at the structure, which DFT may not use (36 atoms): 10 s on 4 vCPUs (AMD EPYC).", "r²SCAN single point, 3 runs (36 atoms): from 24 s (12 k-points) to 61 s (18 k-points, spin-polarised) on 4 vCPUs (AMD EPYC), summing to 2.4 min.", "r²SCAN single point (36 atoms, 100 k-points): 31 s on 16 vCPUs (Intel Xeon).", "r²SCAN relaxation, 2 runs (36 atoms): 18 s (18 k-points, 8 steps) and 20 s (12 k-points, 7 steps) on 16 vCPUs (AMD EPYC).", "r²SCAN single point with band energies (36 atoms, 18 k-points, bands at 47 k-points): 32 s on 16 vCPUs (AMD EPYC).", "r²SCAN single point with band energies (36 atoms, 18 k-points, bands at 4 k-points): 36 s on 4 vCPUs (AMD EPYC).", "r²SCAN+SOC single point with band energies (36 atoms, 12 k-points, bands at 13 k-points): 47 s on 16 vCPUs (AMD EPYC).", "Together these used 52 vCPU-minutes."]}}